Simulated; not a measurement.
{"formula": "TmAu2", "space_group": "I4/mmm", "property": "relaxed structure and ground state", "method": {"name": "r²SCAN+D4", "program": "our DFT code", "in_general": "The crystal is relaxed with density functional theory in our DFT code, a plane-wave PAW code, using r²SCAN+D4, with spin. That is r²SCAN, a meta-GGA functional, with the D4 correction for dispersion forces. DFT starts from a learned potential's guess (PET-MAD or PET-OMat) where that lies near the starting structure, and from the starting structure too where the guess goes far. A few collinear magnetic orders are tried wherever a moment survives, and the relaxation keeps the starting symmetry unless such an order lowers it. All this is at 0 K, for perfectly ordered crystals, without zero-point energy, spin–orbit coupling or a Hubbard U. D4 adds an attraction between pairs of atoms, whose strength goes by their elements, their numbers of neighbours and their estimated charges, and a term for triples. For many elements the pairs' strength can change abruptly with the number of neighbours, which put steps of up to 40 meV per atom in the energies of their measured crystals as we scaled the cells. Such steps turned up with Be, Na, Mg, K, Ca, Cr, Mn, Fe, Co, Ni, Rb, Sr, Tc, Ru, Pd, In, Sn, Cs, Ba, Eu, Re, Os, Tl and Pb, though seldom with some of them. Smaller ones, of up to about 7 meV per atom, also turned up with some of the other elements, most often Mo and W.", "caveats": ["Holding 4f in the core leaves false steps in formation energy. Beyond La's own error against measurement, our sesquioxides in plain r²SCAN are bound too weakly by 0.4 eV for each Pr, 0.25 for Nd and 0.1 for Sm, and too strongly by up to 0.1 for Tb to Er and 0.2 for Tm.", "The steps are smaller in alloys. The energy above competing phases mostly cancels these steps. A frozen 4f shell overstates the lanthanides' contraction. In our r²SCAN tests against measured cells, insulators' volumes were typically 2% too large with Pr or Nd and 1 to 2% too small with Dy to Tm, against 0.5% too large with Y, La or Lu.", "Our PAW files hold the 4f electrons of Tm in the core, as those of a trivalent ion, so its 4f moments and levels are left out unless a method treats that shell by name."]}, "notes": ["Tm is calculated as trivalent, with its 4f electrons held in the core, so their moment and levels are left out. Its PAW file is pslibrary's, regenerated by Quantum ESPRESSO 7.5's atomic code with an added f projector that was set by agreement with VASP.", "Holding 4f in the core leaves false steps in formation energy. Beyond La's own error against measurement, our sesquioxides in plain r²SCAN are bound too weakly by 0.4 eV for each Pr, 0.25 for Nd and 0.1 for Sm, and too strongly by up to 0.1 for Tb to Er and 0.2 for Tm. Gd's and Lu's, with 4f in the valence, are 0.15 and 0.2 too weak on that scale. The steps are smaller in alloys. The energy above competing phases mostly cancels these steps. A frozen 4f shell overstates the lanthanides' contraction. In our r²SCAN tests against measured cells, insulators' volumes were typically 2% too large with Pr or Nd and 1 to 2% too small with Dy to Tm, against 0.5% too large with Y, La or Lu."], "structure": {"cell": {"a": 3.656, "c": 8.888}, "sites": [["Tm", "2a", 0, 0, 0], ["Au", "4e", 0, 0, 0.3355]], "relaxed_in": "r²SCAN+D4", "starting_structure": "a measured one from the Crystallography Open Database", "before_relaxation": {"space_group": "I4/mmm", "cell": {"a": 3.644, "c": 8.896}, "sites": [["Tm", "2a", 0, 0, 0], ["Au", "4e", 0, 0, 0.333]]}}, "values": {"volume_Å3_per_atom": 19.79, "density_g_per_cm3": 15.74, "formation_energy_eV_per_atom": -0.965, "band_gap_eV": 0.0, "magnetic_order_without_4f_moments": "none"}, "measured": ["Measured at an unlisted temperature: a = 3.644 Å and c = 8.896 Å (Atoji, The Journal of Chemical Physics, 1970; COD 1510472). The relaxed volume is 0.6% larger. In the measured cell, the relaxed fractional coordinates put every atom within 0.03 Å of its measured place."], "notes_on_the_results": {"notes": ["Relaxed TmAu₂: space group I4/mmm, 3 atoms in the primitive cell, 19.79 Å³ per atom, 15.74 g/cm³", "Neighbours: Tm has 10 Au (8 at 2.97 and 2 at 2.98 Å) and 4 Tm at 3.66 Å. Au has 5 Au (1 at 2.92 and 4 at 3.00 Å) and 5 Tm (4 at 2.97 and 1 at 2.98 Å).", "Formation energy: −0.965 eV per atom, from hcp Tm (space group P6_3/mmc, with weak ferromagnetic 5d moments in r²SCAN+D4) and fcc Au (space group Fm-3m).", "Magnetism: no moments. No lower state came from starting with parallel spins. Tm's 4f moment is left out, since its 4f electrons are held in the core.", "Band gap (r²SCAN+D4): none, so it is a metal. The density of states at the Fermi level, averaged over about 0.1 eV, is 0.31 per eV per atom."]}, "run_times": {"this_calculation": ["Our DFT code, r²SCAN+D4 single point, 4 runs (3 atoms): from 4 s (147 k-points, spin-polarised) to 12 s (512 k-points, spin-polarised, light settings) on 4 vCPUs, summing to 30 s.", "Our DFT code, r²SCAN+D4 relaxation (3 atoms, 600 k-points, 5 steps): 8 s on 4 vCPUs (AMD EPYC).", "Our DFT code, r²SCAN+D4 relaxation (3 atoms, 3,888 k-points, 7 steps): 10 s on 16 vCPUs (AMD EPYC).", "Our DFT code, r²SCAN+D4 single point with band energies (3 atoms, 864 k-points, bands at 336 k-points): 8 s on 4 vCPUs (AMD EPYC).", "Together these used 5.7 vCPU-minutes."]}}